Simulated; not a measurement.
{"formula": "Zn3P2S8", "space_group": "P-4n2", "property": "relaxed structure and ground state", "method": {"name": "optB86b-vdW", "program": "VASP 6.6.1", "in_general": "The crystal is relaxed with density functional theory in VASP, a plane-wave PAW code, using optB86b-vdW, a nonlocal van der Waals functional, with spin. DFT starts from a learned potential's guess (PET-MAD or PET-OMat) where that lies near the starting structure, and from the starting structure too where the guess goes far. A few collinear magnetic orders are tried wherever a moment survives, and the relaxation keeps the starting symmetry unless such an order lowers it. All this is at 0 K, for perfectly ordered crystals, without zero-point energy, spin–orbit coupling or a Hubbard U. VASP gives the energies, forces and stresses, and our own optimiser moves the atoms and the cell, with the stress corrected for the finite cutoff."}, "values": {"volume_Å3_per_atom": 21.11, "density_g_per_cm3": 3.11, "formation_energy_eV_per_atom": -0.493, "band_gap_eV": 2.25, "least_direct_gap_eV": 2.25, "magnetic_order": "none"}, "structure": {"cell": {"a": 7.749, "c": 9.14}, "sites": [["Zn", "2a", 0, 0, 0], ["Zn", "4h", 0, 0.5, 0.016], ["P", "4f", 0.2435, 0.2565, 0.25], ["S", "8i", 0.0157, 0.7478, 0.8592], ["S", "8i", 0.0286, 0.2327, 0.3756]], "relaxed_in": "optB86b-vdW", "starting_structure": "a measured one from the Crystallography Open Database", "before_relaxation": {"space_group": "P-4n2", "cell": {"a": 7.823, "c": 9.053}, "sites": [["Zn", "2a", 0, 0, 0], ["Zn", "4h", 0, 0.5, 0.0191], ["P", "4f", 0.2446, 0.2554, 0.25], ["S", "8i", 0.0216, 0.747, 0.8615], ["S", "8i", 0.0325, 0.234, 0.374]]}}, "measured": ["Measured at an unlisted temperature: a = 7.823 Å and c = 9.053 Å (Jörgens et al., Zeitschrift für anorganische und allgemeine Chemie 628, 1765, 2002; COD 1531661). The relaxed volume is 0.9% smaller. In the measured cell, the relaxed fractional coordinates put every atom within 0.06 Å of its measured place."], "notes_on_the_results": {"notes": ["Relaxed Zn₃P₂S₈: space group P-4n2, 26 atoms in the primitive cell, 21.11 Å³ per atom, 3.11 g/cm³", "Neighbours: Zn1 has 4 S at 2.34 Å [ZnS₄ tetrahedron]. Zn2 has 4 S (2 at 2.31 and 2 at 2.40 Å) [ZnS₄ tetrahedron, angles 103 to 129°]. P has 4 S (2 at 2.03 and 2 at 2.12 Å). S1 has 1 P at 2.12 Å and 2 Zn at 2.34 and 2.40 Å. S2 has 1 P at 2.03 Å and 1 Zn at 2.31 Å (P–S–Zn 104°). The shortest Zn–Zn distance is 3.88 Å.", "Formation energy: −0.493 eV per atom, from hcp Zn (space group P6_3/mmc), black P (space group Cmce; measured enthalpies usually start from red P or else from white P, which lies higher) and orthorhombic S₈ (space group Fddd).", "Magnetism: no moments survive from a start with parallel spins.", "Band gap (optB86b-vdW): 2.25 eV, direct, at Γ."]}, "run_times": {"this_calculation": ["The learned potential PET-MAD, first guess at the structure, which DFT may not use (26 atoms): 10 s on 4 vCPUs (AMD EPYC).", "VASP, optB86b-vdW single point, 2 runs (26 atoms): 74 s (36 k-points) and 87 s (8 k-points, spin-polarised, light settings) on 32 vCPUs.", "The learned potential PET-OMat, finite-difference Hessian to precondition DFT's relaxation (26 atoms): 11 s on 4 vCPUs (AMD EPYC).", "VASP, optB86b-vdW relaxation (26 atoms, 8 k-points, 4 steps): 2.5 min on 32 vCPUs (Intel Xeon).", "VASP, optB86b-vdW single point with band energies (26 atoms, 3×3×3 k-mesh, bands at 32 k-points): 3.8 min on 32 vCPUs (AMD EPYC).", "Together these used 4.8 vCPU-hours."]}}